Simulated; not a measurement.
{"formula": "ScSnF7", "space_group": "P2_1", "property": "Pockels effect", "method": {"name": "r²SCAN perturbation theory for χ⁽²⁾, the Raman tensors, the Born charges and the vibrations at Γ, in a clamped cell at 0 K and at low optical frequency", "program": "The DFT code, with our own scripts for combining those by Veithen, Gonze and Ghosez's formula", "known_error": "In our tests on ten bulk crystals with gaps over 1.5 eV in r²SCAN, a main entry was typically 16% from the measured one and 0.6 to 1.3 times it, but three or four times off against films of AlN and GaN, and other entries were rougher."}, "notes": ["r is in Voigt's notation, with x along a, y along b and z normal to both. Symmetry gives the entries that aren't listed, and all change sign in the inverted crystal.", "Each largest value is over all polarisations of the light and directions of the field. The field's sense, which isn't given, is the one that makes r positive, and its parts' signs follow that.", "A field E changes the refractive index n by −n³rE/2.", "The electrons' and the ions' parts are given for the six largest entries only.", "Where a cation has a lone pair, as Pb, Bi and Sn can, r²SCAN can greatly overstate the polar distortion, as it did in PbTiO₃ and Sn₂P₂S₆.", "The values leave out spin–orbit coupling.", "The remaining notes are on the crystal's structure and ground state.", "The gap of a halide in r²SCAN is typically 25 to 35% too narrow, by our tests."], "structure": {"cell": {"a": 5.666, "b": 5.449, "c": 7.939, "beta": 104.25}, "sites": [["Sc", "2a", 0.1457, 0, 0.1868], ["Sn", "2a", 0.3229, -0.0012, 0.7289], ["F", "2a", 0.0205, 0.2567, 1.0009], ["F", "2a", 0.0421, 0.7745, 0.7009], ["F", "2a", 0.1199, 0.2972, 0.7126], ["F", "2a", 0.2743, 0.9902, 0.4772], ["F", "2a", 0.3831, 0.9777, 0.9811], ["F", "2a", 0.3828, 0.7041, 0.2529], ["F", "2a", 0.4529, 0.2168, 0.2626]], "relaxed_in": "r²SCAN", "starting_structure": "a guess, made by putting other elements into another crystal's structure, and relaxing or resizing it with learned potentials"}, "values": {"largest_r_pm_per_V": 0.61, "largest_n3r_pm_per_V": 2.17, "largest_n3r_over_the_permittivity_along_the_field_pm_per_V": 0.27, "of_the_largest_r": {"light_polarised": "at θ = 56° from z and φ = 180° from x", "field": "along b", "electrons_part_pm_per_V": -0.01, "ions_part_pm_per_V": 0.62, "clamped_permittivity_along_the_field": 8.09, "vibrations_that_give_most": [{"frequency_cm-1": 81, "part_pm_per_V": 0.51, "kinetic_energy": "99% on F"}, {"frequency_cm-1": 540, "part_pm_per_V": -0.24, "kinetic_energy": "87% on F and 13% on Sn"}]}, "r_pm_per_V": {"r12": -0.52, "r22": -0.48, "r32": -0.4, "r61": 0.19, "r52": 0.15, "r43": 0.14, "r41": 0.09, "r63": 0.03}, "electrons_parts_pm_per_V": {"r12": 0.05, "r22": 0.05, "r32": 0.03, "r61": 0.05, "r52": 0.03, "r43": 0.03}, "ions_parts_pm_per_V": {"r12": -0.56, "r22": -0.53, "r32": -0.42, "r61": 0.14, "r52": 0.11, "r43": 0.11}, "refractive_indices_for_light_polarised": {"at θ = 87° from z and φ = 180° from x": 1.518, "at θ = 3° from z and φ = 0° from x": 1.532, "along b": 1.54}}, "ground_state": {"method": "r²SCAN", "program": "dft", "energy_above_hull_meV_per_atom": 5, "magnetic_order": "none"}, "notes_on_the_results": {"notes": ["The electrons' response keeps r²SCAN's own gap, which is about 6.0 eV on its k-mesh, though a mesh can miss the band edges. The cell is clamped, as above its acoustic resonances, so the part that a piezoelectric strain adds is left out.", "An assumed error of 0.06 eV/Å² in the force constants could change the largest r by about 0.13 pm/V.", "The product n³r is largest for about the same light and field as r.", "The ratio of n³r to the clamped permittivity along the field is largest for about the same light and field as r.", "The remaining notes are on the crystal's structure and ground state.", "The crystal lies 5 meV per atom above another structure of this formula, one built by analogy with a form of SmSnF₇, in space group P2_1/c."]}, "run_times": {"this_property": ["r²SCAN DFPT Raman tensors and χ⁽²⁾ with their ground state (18 atoms, 18 k-points, 48-point k-mesh for the density and further k-points of its own for the field's response): 94 s on 16 vCPUs (Intel Xeon).", "r²SCAN DFPT Γ-point phonons, permittivity and Born charges with their ground state (18 atoms, 36 k-points, further k-points of its own for the field's response): 49 s on 16 vCPUs (Intel Xeon).", "Together these used 38 vCPU-minutes."]}}